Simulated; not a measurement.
{"formula": "Sc2RuGaC", "space_group": "P4/mmm", "property": "electric field gradients and quadrupole couplings", "method": {"name": "r²SCAN", "program": "dft", "known_error": "In our tests on 74 crystals, 83 quadrupole couplings of various elements lay typically 10% from the measured ones, and within 25% four times in five, though small ones can be far off."}, "notes": ["The gradients are for atoms at rest. Vzz is the tensor's principal value of largest size. A coupling is the size of eQVzz/h, for the isotope's tabulated quadrupole moment Q (Stone, IAEA, INDC(NDS)-0833, 2021)."], "caution": "Some of these results are doubtful; see the notes after them.", "values": {"sites": {"Sc": {"Vzz_1e21_V_per_m2": -7.88, "asymmetry": 0.55, "isotope": "45Sc", "quadrupole_coupling_size_MHz": 41.9, "highest_NQR_line_MHz": 8.7}, "Ru": {"Vzz_1e21_V_per_m2": -21.3, "asymmetry": 0.0, "isotope": "101Ru", "quadrupole_coupling_size_MHz": 236, "highest_NQR_line_MHz": 70.9}, "Ga": {"Vzz_1e21_V_per_m2": -5.83, "asymmetry": 0.0, "Vzz_axis": "along c", "isotope": "69Ga", "quadrupole_coupling_size_MHz": 24.1, "highest_NQR_line_MHz": 12.1}, "C": {"Vzz_1e21_V_per_m2": -2.26, "asymmetry": 0.0}}}, "structure": {"cell": {"a": 4.512, "c": 3.889}, "sites": [["Sc", "2e", 0, 0.5, 0.5], ["Ru", "1a", 0, 0, 0], ["Ga", "1c", 0.5, 0.5, 0], ["C", "1b", 0, 0, 0.5]], "relaxed_in": "r²SCAN", "starting_structure": "a calculated one from the Alexandria database"}, "ground_state": {"method": "r²SCAN", "program": "dft", "energy_above_hull_meV_per_atom": 66, "magnetic_order": "none"}, "notes_on_the_results": {"notes": ["By Löwdin's projections, Ga's p orbital along the axis of Vzz holds 0.94 electrons, and the two across it 0.83 each on average. These counts move charge from anions to cations, so they compare only between sites with like neighbours, and to about 0.03 electron. In our tests an imbalance of under 0.2 electron followed the gradient poorly.", "At Sc, Ru and C, a coarser mesh of k-points may change the gradient by up to a quarter, or by 0.04 × 10²¹ V/m² where it is small."]}, "run_times": {"this_property": ["r²SCAN single point with electric field gradients, 2 runs (5 atoms): 19 s (2,200 k-points) and 33 s (4,732 k-points) on 4 vCPUs (AMD EPYC).", "r²SCAN single point (5 atoms, 1,134 k-points): 14 s on 4 vCPUs (AMD EPYC).", "Together these used 4.4 vCPU-minutes."]}}